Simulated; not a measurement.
{"formula": "MnOF", "space_group": "Imma", "property": "magnetic ordering temperature, exchange couplings and magnons", "method": {"name": "r²SCAN linear response, with a classical Monte Carlo", "program": "The DFT code and UppASD 6.0.2"}, "notes": ["These values belong to the calculated collinear order, which may well not be the real one, and another order would have others.", "The spins are turned slightly, with all the electrons free to relax, and the energy is mapped on E = −Σ J e·e over pairs of unit vectors, so a positive J favours parallel spins.", "The response leaves out the U with which the crystal was relaxed.", "The model leaves out anisotropy, which can hold a collinear order against a small gain.", "The Curie–Weiss temperature is much rougher than an ordering temperature, and can have the wrong sign where couplings compete.", "A coupling's neighbours are the number of such pairs that an atom of its first site has, on average.", "With the same couplings, quantum spins S would have mean-field and Curie–Weiss temperatures (S + 1)/S times as large as these classical ones.", "The remaining notes are on the crystal's structure and ground state.", "In our tests on oxides, the gap in r²SCAN with a U missed measured ones by 0.5 eV on average, and was about as often too wide as too narrow.", "r²SCAN+U can choose the wrong magnetic order, or give one to a crystal that really has none."], "caution": "Some of these results are doubtful; see the notes after them.", "structure": {"cell": {"a": 3.757, "b": 4.312, "c": 9.229}, "sites": [["Mn", "4e", 0, 0.25, 0.1342], ["O", "4e", 0, 0.25, 0.3366], ["F", "4e", 0, 0.25, 0.9241]], "relaxed_in": "r²SCAN+U (U = 1.7 eV on Mn)", "starting_structure": "a calculated one from the Materials Project"}, "values": {"neel_temperature_K": null, "mean_field_temperature_K": null, "curie_weiss_temperature_K": -429, "model_keeps_the_order": false, "magnon_bandwidth_meV": null, "mean_spins_with_what_they_induce_μB": {"Mn": 3.94}, "chief_couplings": [{"pair": "Mn–Mn", "distance_Å": 2.85, "neighbours": 2, "spins": "opposed", "J_meV": -35.1}, {"pair": "Mn–Mn", "distance_Å": 3.28, "neighbours": 2, "spins": "half opposed", "J_meV": 0.6}, {"pair": "Mn–Mn", "distance_Å": 3.76, "neighbours": 2, "spins": "parallel", "J_meV": -12.3}, {"pair": "Mn–Mn", "distance_Å": 4.31, "neighbours": 2, "spins": "opposed", "J_meV": -9.0}]}, "ground_state": {"method": "r²SCAN+U", "program": "dft", "energy_above_hull_meV_per_atom": 36, "magnetic_order": "antiferromagnetic"}, "notes_on_the_results": {"notes": ["In this calculation it is an insulator.", "All of one atom's couplings add up to: Mn +65.3 meV. In such a sum each counts as positive where it favours this order. The model fades them out between 7 and 14 Å, and each sum is of the faded ones, though the chief couplings are given whole. In the model, parallel spins lie 88 meV per spin above this order, with the structure held.", "Cooled in UppASD, the model ends in a spiral or canted state, 0.95 meV per spin below this order. That gain is 2.8% of the cooled state's energy. In that state the Mn–Mn pairs at 2.85 Å that are opposed in this order have a mean cosine of −0.71, and the Mn–Mn pairs at 3.76 Å that are parallel in this order have a mean cosine of 0.00.", "In a classical Monte Carlo (UppASD) the cooled state orders at 48 K, against 259 K in mean field. Since that state isn't the collinear order that was calculated, neither of its temperatures is given as a value. Couplings from small turns may not hold so far from the calculated order, so they suggest only that turning some spins would lower it. In one direction the order has next to no stiffness, so the Monte Carlo's figure depends much on the shape of the sample that was simulated, and isn't given as a value.", "The response is on a k-mesh of 135 points, with a smearing of 0.05 eV.", "For Cr, Mn, Fe and Ni, r²SCAN's couplings are usually too strong (judging by Alaei et al., arXiv:2504.15764). Classical spins order too low, which partly hides that in the temperature.", "The remaining notes are on the crystal's structure and ground state.", "The crystal's relaxation began in space group C2/m with 6 atoms in the primitive cell, and ended within 0.03 Å of the higher symmetry of space group Imma.", "Another structure of this formula, one from the Materials Project in space group Cmmm, lies 22 meV per atom below the crystal."]}, "run_times": {"this_property": ["r²SCAN single point (12 atoms, 108 k-points, spin-polarised, light settings): 31 s on 4 vCPUs (AMD EPYC).", "r²SCAN single point with exchange couplings (12 atoms, 135 k-points, spin-polarised): 58 s on 16 vCPUs (Intel Xeon).", "UppASD, classical Heisenberg Monte Carlo temperature scan with the model's ground state (4 spins and 592 couplings per cell, supercells of some thousands of spins): 29 min on 2 vCPUs (AMD EPYC).", "Together these used 75 vCPU-minutes."]}}